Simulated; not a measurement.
{"formula": "Rb3UF7", "space_group": "Cm", "property": "magnetic ground state among collinear orders", "method": {"name": "r²SCAN+U (U = 1 eV on uranium)", "program": "dft", "known_error": "On oxides and halides of Ce and uranium we have tested it on only two measured magnets, which are too few to give its error."}, "notes": ["The moments are spins alone, and a site's is that within a sphere whose radius is about 0.4 of its atom's shortest bond.", "The values with spin–orbit coupling rest on a further run, with no atom moved and the spins started along c. All the others leave it out. A small change in an actinide's spin doesn't show that the coupling matters little.", "The moments on uranium are the spins alone, without the orbital moment, which opposes the spin and is usually as large or larger. The real moments on uranium, and their order, may be quite different, or they may vanish.", "In our tests on UO₂, CeO₂ and CeF₃, the gap in r²SCAN+U was about 1 to 3 eV too narrow (against the measured gaps in Chen and Kaltsoyannis, J. Phys. Chem. C 126, 11426, 2022; Lukens et al., Chemical Science, 2023; and Itoh et al., Journal of Luminescence, 2009).", "With spin–orbit coupling a gap in r²SCAN+U is usually too narrow, so it needn't be nearer the real one than the gap without."], "caution": "Some of these results are doubtful; see the notes after them.", "structure": {"cell": {"a": 9.023, "b": 8.674, "c": 7.35, "beta": 124.29}, "sites": [["Rb", "2a", 0, 0, 0], ["Rb", "4b", 0.0048, 0.2638, 0.5189], ["U", "2a", 0.4602, 0, -0.0141], ["F", "2a", 0.1499, 0, 0.7599], ["F", "2a", 0.3653, 0, 0.2087], ["F", "2a", 0.6322, 0, 0.8559], ["F", "4b", 0.1349, 0.3193, 0.2315], ["F", "4b", 0.3736, 0.2174, 0.7832]], "relaxed_in": "r²SCAN+U (U = 1 eV on uranium)", "starting_structure": "a calculated one from the Alexandria database"}, "values": {"magnetic_order": "ferromagnetic", "kind_of_order_is_decided_in_this_method": false, "net_moment_μB_per_formula_unit": 2.0, "magnetisation_T": 0.098, "site_moments_μB": {"U": 1.68}, "with_spin_orbit": {"sizes_of_spin_moments_μB": {"U": 1.58}, "net_spin_moment_μB_per_formula_unit": 1.9}, "without_it_on_the_same_k_points": {"sizes_of_spin_moments_μB": {"U": 1.68}, "net_spin_moment_μB_per_formula_unit": 2.0}, "list_of_orders": [{"order": "spins opposed in none of the U–U pairs at 6.25 Å, all at 6.27 Å and none at 7.35 Å", "energy_meV_per_magnetic_atom": -1.8}, {"order": "spins opposed in all of the U–U pairs at 6.25 Å, none at 6.27 Å and none at 7.35 Å", "energy_meV_per_magnetic_atom": -1.8}, {"order": "spins opposed in none of the U–U pairs at 6.25 Å, all at 6.27 Å and all at 7.35 Å", "energy_meV_per_magnetic_atom": -1.8}, {"order": "spins opposed in all of the U–U pairs at 6.25 Å, all at 6.27 Å and none at 7.35 Å", "energy_meV_per_magnetic_atom": -0.7}, {"order": "parallel spins", "energy_meV_per_magnetic_atom": 0}]}, "ground_state": {"method": "r²SCAN+U", "program": "dft", "energy_above_hull_meV_per_atom": 16}, "notes_on_the_results": {"notes": ["By their coarse meshes of k-points, the list's energies can be several meV off.", "The magnetic order is undecided, since the lowest states are too close to rank with confidence. One of them has opposed spins and no net moment, and the values are for another.", "This is the lowest state found from nine collinear starts. The list's distances and energies, per U, are from rougher runs with fewer k-points, on the structure relaxed from parallel spins. With the full k-points, and relaxed only where that promised a gain, the best other state lies within 0.1 meV per U of it. The list leaves out further states, from −0.6 up.", "An order of the f orbitals strains the crystal by up to 1.2% and shifts atoms by up to 0.09 Å, which is averaged out in the structure that is given. Before that averaging, U has 7 F at 2.23 to 2.31 Å.", "The electrons with a U may settle in several states, and this is the lowest that a search found in this cell. The orbitals with a U have less symmetry than the starting structure, and the atoms were free to follow. An order of f orbitals can distort a crystal far more here than it really does. A run that starts from free atoms' orbitals, with high parallel spins, ends instead in another insulating state. That lies 5 meV per atom above the lowest state that a search of the orbitals finds, with both on a starting guess that a learned potential had relaxed and DFT hadn't."]}}